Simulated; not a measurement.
{"formula": "AlGeSe", "space_group": "R-3m", "property": "Seebeck coefficient against doping and temperature", "of": {"carriers": "electrons"}, "method": {"name": "Boltzmann equation at a constant relaxation time, on HSE06's bands with spin–orbit coupling, as our own script fitted them to its levels and r²SCAN's", "program": "The DFT code and BoltzTraP2 26.3.1", "known_error": "In our only tests with gaps over 1 eV in r²SCAN, on three oxides and TiCoSb, whose gaps reach 2.2 eV, it fell short of all 14 measured coefficients, typically by a third. Our checks add no k-points between the lines that a note describes, so a value can occasionally be off by several times what they show, above all where many bands cross near an edge, as in a supercell."}, "notes": ["Each mass is that of one parabolic band with as many electrons and the same conductivity or Seebeck coefficient.", "The values without an axis are for grains of all orientations side by side.", "While one sign of carrier conducts, the coefficient depends on how the relaxation time changes with energy, and not on its length. The second set of values has scattering in proportion to the density of states, which in doped crystals missed measurements by more, nearly always falling short, and sometimes had the wrong sign.", "The highest power factor is sought among the dopings of 10¹⁷ to 10²¹ per cm³ that give the coefficient the carriers' own sign, and leave the Fermi level within 0.5 eV of the gap.", "Doping only moves the Fermi level in the static crystal's bands, which is crude at 10²¹ per cm³. Phonon drag and polarons are left out, and whether the crystal can be so doped or so heated isn't calculated."], "caution": "The crystal's structure or ground state is in some doubt; see the notes after the results.", "values": {"net_doping_per_cm3": [1e+18, 1e+19, 1e+20, 1e+21], "seebeck_coefficient_microvolt_per_K": {"300 K": [-552, -355, -166, -45], "600 K": [-637, -439, -245, -88], "900 K": [-686, -492, -296, -125]}, "seebeck_coefficient_with_scattering_by_density_of_states_microvolt_per_K": {"300 K": [-521, -324, -139, -19], "600 K": [-597, -399, -205, -47], "900 K": [-627, -443, -247, -74]}, "seebeck_coefficient_by_axis_microvolt_per_K": {"a": {"300 K": [-552, -354, -165, -48], "600 K": [-637, -439, -245, -92], "900 K": [-689, -495, -300, -131]}, "c": {"300 K": [-553, -356, -170, -35], "600 K": [-636, -438, -243, -73], "900 K": [-679, -481, -284, -102]}}, "conductivity_over_relaxation_time_1e18_per_ohm_m_s": {"300 K": [0.052, 0.52, 5.2, 49], "600 K": [0.051, 0.51, 5.1, 48], "900 K": [0.05, 0.5, 5.0, 47]}, "conductivity_over_relaxation_time_by_axis_1e18_per_ohm_m_s": {"a": {"300 K": [0.061, 0.6, 6.0, 57], "600 K": [0.059, 0.59, 5.9, 57], "900 K": [0.058, 0.58, 5.8, 56]}, "c": {"300 K": [0.036, 0.36, 3.6, 34], "600 K": [0.036, 0.36, 3.6, 32], "900 K": [0.034, 0.34, 3.4, 29]}}, "undoped_seebeck_coefficient_microvolt_per_K": {"600 K": 168, "900 K": 46}, "undoped_seebeck_coefficient_with_scattering_by_density_of_states_microvolt_per_K": {"600 K": 830, "900 K": 532}, "undoped_seebeck_coefficient_by_axis_microvolt_per_K": {"a": {"600 K": 322, "900 K": 156}, "c": {"600 K": -1322, "900 K": -946}}, "undoped_conductivity_over_relaxation_time_1e18_per_ohm_m_s": {"600 K": 4.3e-05, "900 K": 0.0042}, "undoped_conductivity_over_relaxation_time_by_axis_1e18_per_ohm_m_s": {"a": {"600 K": 5.9e-05, "900 K": 0.0057}, "c": {"600 K": 1.2e-05, "900 K": 0.0013}}, "undoped_carriers_of_each_sign_per_cm3": {"600 K": 340000000000000.0, "900 K": 3.7e+16}, "fermi_level_above_the_conduction_band_bottom_eV": {"300 K": [-0.1, -0.04, 0.03, 0.23], "600 K": [-0.26, -0.14, -0.01, 0.22], "900 K": [-0.43, -0.26, -0.07, 0.2]}, "conductivity_mass_in_electron_masses": {"300 K": [0.54, 0.54, 0.54, 0.57], "600 K": [0.55, 0.55, 0.55, 0.58], "900 K": [0.56, 0.56, 0.57, 0.6]}, "seebeck_mass_in_electron_masses": {"300 K": [1.6, 1.6, 1.5, 1.5], "600 K": [1.5, 1.5, 1.5, 1.5], "900 K": [1.5, 1.5, 1.5, 1.6]}, "highest_power_factor_over_relaxation_time_1e10_W_per_m_K2_s": {"300 K": 15, "600 K": 40, "900 K": 73}, "doping_at_that_power_factor_per_cm3": {"300 K": 1e+20, "600 K": 4e+20, "900 K": 1e+21}, "seebeck_coefficient_at_that_power_factor_microvolt_per_K": {"300 K": -144, "600 K": -133, "900 K": -127}, "gap_of_these_bands_eV": 1.27}, "structure": {"cell": {"a": 3.859, "c": 33.795}, "sites": [["Al", "6c", 0, 0, 0.2522], ["Ge", "6c", 0, 0, 0.18], ["Se", "6c", 0, 0, 0.3827]], "relaxed_in": "r²SCAN+rVV10", "starting_structure": "a calculated one, made by putting other elements into a structure from the Materials Project or the Crystallography Open Database and relaxing it with the learned potential PET-OMat"}, "ground_state": {"method": "r²SCAN+rVV10", "program": "dft", "energy_above_hull_meV_per_atom": 12, "magnetic_order": "none"}, "notes_on_the_results": {"notes": ["The bands are r²SCAN's, corrected by a fit to HSE06's own levels at 46 k-points. Near the edges the fit misses a point that is left out of it by about 2 meV, on average.", "The bands have a gap of 1.27 eV, against a gap of 1.03 eV in r²SCAN with spin–orbit coupling.", "Within 0.3 eV of their bottom, the conduction bands have minima at a point near k = (0, 0.48, 1.44) (6 valleys), at the zone-boundary point k = (0, 0, 1.5) (one valley, 0.07 eV higher) and at the zone-boundary point k = (0, 0.5, 1) (3 valleys, 0.24 eV higher). Here k is in the reciprocal axes of the conventional cell. Valleys with a barrier of under 15 meV between them count as one. Where two bands cross, the interpolation can make the crossing look like a valley.", "The sums count the calculated bands' states within 1.2 eV of the band edges, with BoltzTraP2's limit on the Fermi function's argument (fd._FD_XMAX) set to 60. For the second set, our script finds the mean squared velocity at each energy in bins of 0.005 meV, on up to eight randomly shifted k-meshes.", "BoltzTraP2 interpolated the bands from 859 k-points that symmetry leaves distinct, and misses further points near the edges by about 1 meV. The crystal's lattice planes lie up to 11.3 Å apart, so each k-point near a band edge was put on a line of 16 across the zone, at right angles to those planes. As a check, the sums were repeated with lines of half as many, and with a Fourier series that is smoother from one line to the next, each time with other random shifts. That changes the given tables of Seebeck coefficients and conductivities by 2% or less, with a coefficient's size taken as at least 86 μV/K and at most 500.", "At 900 K and light doping, the undoped crystal's own electrons and holes shrink the second set's values. Those values then hang on the gap.", "The undoped values hang on the gap, and the coefficient above all on the assumption that electrons and holes have the same relaxation time. At 600 and 900 K they hold only for a perfect crystal, since a real one's defects can outnumber so few carriers. At 300 K so few carriers cross the gap that they aren't given.", "The remaining notes are on the crystal's structure and ground state.", "At its size, the gap in r²SCAN+rVV10 is typically 20 to 40% too narrow, by our tests, and can be under half the real one."]}, "run_times": {"this_property": ["r²SCAN single point, 2 runs (6 atoms): 5 s (100 k-points) and 10 s (338 k-points) on 4 vCPUs (AMD EPYC).", "r²SCAN single point with band energies, 3 runs (6 atoms, 100 k-points): from 6 s (bands at 17 k-points) to 10 s (bands at 60 k-points) on 4 vCPUs (AMD EPYC), summing to 22 s.", "r²SCAN+SOC single point with band energies, 3 runs (6 atoms, 100 k-points): from 5 s (bands at 42 k-points) to 13 s (bands at 114 k-points) on 16 vCPUs (AMD EPYC), summing to 26 s.", "r²SCAN+SOC single point with band energies, 3 runs (6 atoms, 100 k-points): from 9 s (bands at 8 k-points) to 15 s (bands at 26 k-points) on 4 vCPUs (Intel Xeon), summing to 36 s.", "Gaussian-process model of a hybrid's correction to the bands, 3 runs: 1 to 2 s each on 4 vCPUs, summing to 5 s.", "HSE06+SOC single point with band energies, 2 runs (6 atoms, 49 k-points, light settings): 59 s (bands at 17 k-points) and 1.7 min (bands at 21 k-points) on 16 vCPUs (Intel Xeon).", "r²SCAN+SOC single point with band energies, 4 runs (6 atoms, 100 k-points, bands at 164 k-points): 40 to 43 s each on 16 vCPUs (Intel Xeon), summing to 2.8 min.", "BoltzTraP2, band interpolation and Boltzmann transport, 3 runs (6 atoms, 7 bands): from 12 s (439 irreducible k-points) to 19 s (859 irreducible k-points) on 4 vCPUs (AMD EPYC), summing to 50 s.", "BoltzTraP2, band interpolation and search for valleys (6 atoms, 7 bands, 209 irreducible k-points): 3 s on 4 vCPUs (AMD EPYC).", "Together these used 1.7 vCPU-hours."]}}